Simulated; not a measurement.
{"step": "CHCHCCHCH* + O* → CHCHCCHC* + OH*", "face": "Ir(100)", "about": "Part of a network of reactions for the thermal atomic layer deposition of Ir on itself. The slab was cut from the crystal at rev-vdW-DF2's lattice (a = 3.859 Å), and is 7.7 Å thick, with its lowest 60% of atoms held. In rev-vdW-DF2 its surface energy is 22% above that of the lowest face that was tried, (111). In rev-vdW-DF2's tests of this slab with Cl, CO and an adatom, a finer k-mesh than the energies' moved an energy of adsorption by up to 0.009 eV (0.5%), a wider cell (where the site was the same) by 0.02 eV (0.9%), and more held layers by 0.06 eV (3.3%), where the percentages are of those energies' mean size. This face is as it was cut. A real clean Ir(100) takes on a denser, nearly hexagonal top layer, which many adsorbates undo, and which wasn't calculated.", "method": "Plane-wave PAW DFT in our DFT code. rev-vdW-DF2 made the structures and vibrations, from starts that learned potentials proposed, and r²SCAN+rVV10, optB88-vdW and RPBE are single points on those structures. optB88-vdW is close kin to rev-vdW-DF2, so their agreement shows little, and RPBE has no dispersion, so it binds large fragments too weakly. A star marks what is adsorbed. Each fragment is alone in its cell on a clean face, where a film that grows is crowded and rough. Energies are electronic, with no zero-point energy unless they say so. The slab is Ir80, with its lowest 48 atoms held, in a cell of 1.19 nm² by 25 Å, with a dipole correction. Its k-mesh is 2×2 shifted for structures and 3×3 shifted for energies, which are extrapolated from a Gaussian smearing of 0.2 eV. Each energy had a search for lower electronic states. rev-vdW-DF2's also tested for a magnet, and the other methods have spin only where it found one. Wavenumbers are with the slab held still, so by the reduced mass the stretch of a bond to one of its atoms is too low, by up to about half where that atom is much the lighter. Reactants and products are each at their lowest found, and apart, from runs that aren't among those timed here. Atoms count as bonded within 1.22 times the sum of their covalent radii plus 0.1 Å, and hollows of different stacking aren't told apart.", "search": "The learned potential PET-MAD began 18 scans and 40 guesses with the bonds half made, and refined the lowest, which it also tried at 24 other places. Another learned potential climbed from 32 copies of the lowest tops. DFT tried 1 of the lowest paths, and a lower one may exist. Moves between sites and conformers are taken to be faster than the step. One calculator jumped between all these structures, which is the likely cause of any warning on its trajectory's energy.", "known_errors": ["Against 15 barriers of small molecules on Ru, Rh, Ir and NiAl, derived from measurements (three are those of functionals that match molecular beams, one of them RPBE), the mean absolute error was 0.41 eV (46% of the mean size) in rev-vdW-DF2, 0.50 (55%) in r²SCAN+rVV10, 0.35 (39%) in optB88-vdW and 0.16 (18%) in RPBE. On average rev-vdW-DF2 put the 7 from the gas 0.56 eV (77%) too low, the 5 splittings on the surface 0.29 eV (31%) too low and the 3 recombinations 0.28 eV (22%) too high. In rev-vdW-DF2, 29 differences between them of over 0.2 eV (0.87 on average) were 58% off, and 86% had the right sign. So rev-vdW-DF2 missed our pass mark (0.2 eV and 25%, with differences under 50% off and 85% right in sign). RPBE met it. Trends between faces are barely tested. No measured case had a halogen, a precursor or a large ligand, or was on Mo or a silicide.", "A random 162 steps were searched again on PET-MAD alone, about three times as hard and from another seed. In rev-vdW-DF2 its top was over 0.1 eV lower (about 14% of a typical barrier) in 24, and that much higher in 11. Only 10 of the lower ones were converged saddles that lead to the products, and those were at most 0.5 eV lower.", "As a test of the program alone, VASP made r²SCAN+rVV10 single points on the same structures for 1099 steps of smaller fragments without spin. Its barriers differed from our DFT code's by a mean 0.004 eV (0.6% of their mean size), and by at most 0.03."], "outcome": "The top is a saddle that was converged on DFT's forces, with a negative curvature along its mode. DFT relaxations from its two sides gave the structures before and after it. Those could stop at 0.05 eV/Å, so either may be a shelf and no true minimum.", "top_above_the_reactants_eV": {"rev-vdW-DF2": 0.65, "r²SCAN+rVV10": 0.68, "optB88-vdW": 0.71, "RPBE": 0.74, "range": "0.09 eV, 13% of their mean size (0.06 eV without RPBE)"}, "reaction_energy_eV": {"rev-vdW-DF2": 0.41, "r²SCAN+rVV10": 0.36, "optB88-vdW": 0.44, "RPBE": 0.42, "range": "0.08 eV, 20% of their mean size (0.08 eV without RPBE)", "signs": "agree"}, "rates": {"about": "By transition-state theory, at kT/h over the highest in free energy of the top and the two sides, with no tunnelling, diffusion or count of equivalent paths. Where two fragments meet, a constant is per site, and is to be multiplied by both coverages. The adsorbate's atoms vibrate harmonically on a rigid slab, with imaginary modes and those under 50 cm⁻¹ raised to that, which understates the entropy of what is loosely bound.", "°C": [200, 300, 400], "forward": {"rev-vdW-DF2_zero_point_change_to_the_top_eV": -0.14, "rev-vdW-DF2_prefactor_over_the_top_at_300_°C_per_s": "4.4e+12", "log10_rate_constant_per_s": {"rev-vdW-DF2": [7.2, 8.2, 8.9], "r²SCAN+rVV10": [6.9, 7.9, 8.6], "optB88-vdW": [6.5, 7.6, 8.4], "RPBE": [6.2, 7.4, 8.2], "range": [1.0, 0.8, 0.7], "range_without_RPBE": [0.7, 0.6, 0.5]}}, "backward": {"rev-vdW-DF2_zero_point_change_to_the_top_eV": -0.14, "rev-vdW-DF2_prefactor_over_the_top_at_300_°C_per_s": "3.0e+12", "log10_rate_constant_per_s": {"rev-vdW-DF2": [11.5, 11.7, 11.8], "r²SCAN+rVV10": [10.5, 10.9, 11.1], "optB88-vdW": [11.1, 11.3, 11.5], "RPBE": [10.6, 10.9, 11.2], "range": [1.0, 0.8, 0.7], "range_without_RPBE": [1.0, 0.8, 0.7]}}}, "in_rev-vdW-DF2": {"apart": {"CHCHCCHCH*": "C to 2 Ir (×3); C to 1 Ir", "O*": "O to 2 Ir", "CHCHCCHC*": "C to 2 Ir (×3); C to 1 Ir", "OH*": "O to 2 Ir"}, "along_the_path": {"before": {"eV_against_the_top_on_the_structures_mesh": -0.85, "parting_C8–H9_Å": 1.1, "forming_H9–O10_Å": 2.29, "bonded": "C to 2 Ir (×3); O to 2 Ir"}, "top": {"eV_against_the_top_on_the_structures_mesh": 0.0, "parting_C8–H9_Å": 1.42, "forming_H9–O10_Å": 1.22, "bonded": "C to 2 Ir (×3); C to 1 Ir (×2); O to 2 Ir"}, "after": {"eV_against_the_top_on_the_structures_mesh": -0.38, "parting_C8–H9_Å": 2.22, "forming_H9–O10_Å": 0.98, "bonded": "C to 2 Ir (×3); C to 1 Ir; O to 2 Ir"}}, "at_the_top": {"bonds_to_the_slab_Å": {"C1–Ir(s)": [2.07, 2.12], "C3–Ir(s)": [2.44], "C5–Ir(s)": [2.04, 2.12], "C6–Ir(s)": [2.5], "C8–Ir(s)": [1.99, 2.06], "O10–Ir(s)": [2.03, 2.04]}, "own_bonds_Å": {"C1–C3": 1.45, "C3–C5": 1.44, "C5–C6": 1.47, "C6–C8": 1.43, "H9–O10": 1.22}, "bader_charge_e": -1.22, "bader_charges_e": {"C1": -0.25, "C3": -0.05, "C5": -0.23, "C6": -0.05, "C8": -0.43, "O10": -0.86}, "work_function_eV": {"clean": 5.81, "with_it": 5.21}, "d_band_centre_of_the_bonded_atoms_when_clean_eV": -2.02, "largest_move_of_a_slab_atom_Å": 0.14, "wavenumbers_cm-1": "1432i 194 250 276 368 370 382 415 442 487 522 536 556 593 660 778 828 876 990 1072 1126 1146 1170 1179 1275 1318 1335 2986 3006 3017", "structure_Å": "C1 0.00 0.00 1.62; H2 -0.05 -0.80 2.37; C3 -0.50 1.30 2.02; H4 -1.20 1.33 2.87; C5 0.04 2.55 1.53; C6 -0.48 3.85 1.99; H7 -1.18 3.86 2.83; C8 0.06 5.06 1.48; H9 0.01 6.44 1.79; O10 0.01 7.63 1.52; Ir(s) 1.35 -0.27 0.08; Ir(s) -1.39 -0.32 0.04; Ir(s) -1.48 2.40 0.07; Ir(s) 1.44 2.43 0.04; Ir(s) -1.45 5.12 0.07; Ir(s) 1.45 5.12 0.05; Ir(s) 1.43 7.86 0.09; Ir(s) -1.41 7.85 0.09"}}, "notes_on_the_results": {"doubts": ["The minimum just before the top, with the reactants side by side, lies 0.24 eV below them apart, so the barrier from there is that much higher."]}, "run_times": ["a search for a fragment's poses with the learned potential PET-MAD (89 atoms): 653 s on 16 vCPUs (AMD EPYC).", "a search for a step's saddles with the learned potential PET-MAD (90 atoms): 581 s on 16 vCPUs (AMD EPYC).", "rev-vdW-DF2 search for a saddle and its ends in our DFT code, with the learned potential PET-MAD choosing the steps (90 atoms): 627 s on 16 vCPUs (Intel Xeon).", "rev-vdW-DF2 relaxation of a slab in our DFT code (80 atoms): 58 s on 16 vCPUs (Intel Xeon).", "rev-vdW-DF2 single point on a slab in our DFT code, with a search for lower electronic states, 3 runs (80 to 90 atoms): 29 to 641 s each on 16 vCPUs (AMD EPYC).", "r²SCAN+rVV10 single point on a slab in our DFT code, with a search for lower electronic states, 2 runs (80 to 90 atoms): 193 to 301 s each on 16 vCPUs (AMD EPYC, Intel Xeon).", "optB88-vdW single point on a slab in our DFT code, with a search for lower electronic states, 2 runs (80 to 90 atoms): 49 to 140 s each on 16 vCPUs (AMD EPYC, Intel Xeon).", "RPBE single point on a slab in our DFT code, with a search for lower electronic states, 2 runs (80 to 90 atoms): 56 to 93 s each on 16 vCPUs (AMD EPYC).", "searches for saddles and their ends with a learned potential, and not DFT (90 atoms): 16 s on one shared H100.", "rev-vdW-DF2 force constants of an adsorbate by finite differences in our DFT code, 2 runs (90 atoms): 803 to 1,181 s each on 16 vCPUs (Intel Xeon)."]}